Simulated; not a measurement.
{"formula": "FeIr2Al4", "space_group": "R-3m", "property": "Bader charges", "method": {"name": "r²SCAN, with Bader's analysis of the density", "program": "our DFT code", "known_error": "In our tests on over 100 crystals, our DFT code's and VASP's mean charges of an element differed by 0.01 e in the median, and by about 0.3 e at most, in perchlorates, where our DFT code's match a calculation with all the electrons."}, "notes": ["A Bader charge is not an oxidation state: in a salt it's usually smaller, and in an alloy it also counts how the atoms share the space.", "Our own script averages the atoms' charges, and gives any maximum of the density on a bond between two like atoms of a non-metal or metalloid to those atoms.", "Electrons between the atoms, as in an electride, count as an atom's unless the density has a maximum there.", "The values leave out spin–orbit coupling.", "The remaining notes are on the crystal's structure and ground state.", "r²SCAN puts the magnetic metals Cr, Fe and Co too low in energy beside many of their compounds, so one that has been made can seem unstable, most of all where that element is among its competing phases.", "r²SCAN can give a metal moments that are too large, or that the real one lacks, and can choose the wrong order."], "structure": {"cell": {"a": 4.229, "c": 19.833}, "sites": [["Fe", "3a", 0, 0, 0], ["Ir", "6c", 0, 0, 0.2565], ["Al", "6c", 0, 0, 0.1298], ["Al", "6c", 0, 0, 0.3878]], "relaxed_in": "r²SCAN", "starting_structure": "a calculated one from the Alexandria database"}, "values": {"mean_charges_e": {"Fe": 0.01, "Ir": -4.07, "Al": 2.03}, "mean_basin_volumes_Å3": {"Fe": 12.6, "Ir": 33.2, "Al": 5.8}}, "ground_state": {"method": "r²SCAN", "program": "our DFT code", "energy_above_hull_meV_per_atom": 23, "magnetic_order": "ferromagnetic"}, "run_times": {"this_property": ["Our DFT code, r²SCAN single point with Bader charges (7 atoms, 864 k-points, spin-polarised): 54 s on 4 vCPUs (AMD EPYC)."]}}